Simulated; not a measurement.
{"formula": "TlMnPuBr6", "space_group": "P-31c", "property": "relaxed structure and formation energy", "method": {"name": "r²SCAN+U+rVV10 (U = 1.7 eV on Mn)", "program": "dft", "known_error": "On oxides and halides with a U in our tests, it missed measured formation enthalpies by 0.03 eV per atom and volumes by 2% on average."}, "notes": ["A learned potential took the relaxation's first steps, and DFT finished it. No distortion of lower symmetry was looked for, except any that an order of spins or orbitals brings, so the crystal may be unstable against one.", "The values with spin–orbit coupling rest on a further run, with no atom moved and the spins started along c. All the others leave it out. With Pa to Cm we haven't tested the coupling's effect on the formation energy against measurement, and it can differ much between functionals and between programs.", "The hull is built from a list of measured and predicted phases of these elements, in the same method. Most of those were relaxed by a learned potential and then loosely by DFT, which in a few left the potential's cell as it was.", "The energies of the metals with a U, and of O₂, F₂ and Cl₂, each have a shift that is fitted to measured formation enthalpies.", "The density takes Pu's mass number as 244.", "Our list of phases has no other structure of this formula, so none was compared.", "A partly filled 5f shell has several states in r²SCAN, and a calculation can end in one that is up to 0.1 eV per atom above the lowest, with another gap and another ranking of the magnetic orders.", "The moments on plutonium are the spins alone, without the orbital moment, which opposes the spin and is usually as large or larger. The real moments on plutonium, and their order, may be quite different, or they may vanish. With five 5f electrons plutonium's real moment is about 1 μB at most, and with six it is zero, so a larger spin here doesn't mean a larger real moment.", "Plutonium has no stable isotope, so this crystal is radioactive.", "With spin–orbit coupling a gap in r²SCAN+U+rVV10 is usually too narrow, so it needn't be nearer the real one than the gap without.", "r²SCAN+U+rVV10 can choose the wrong magnetic order, or give one to a crystal that really has none."], "caution": "Some of these results are doubtful; see the notes after them.", "values": {"formation_energy_eV_per_atom": -1.456, "energy_above_hull_meV_per_atom": 57, "band_gap_eV": 1.1, "gap_is_direct": true, "least_direct_gap_eV": 1.1, "density_g_per_cm3": 5.25, "volume_Å3_per_atom": 34.55, "magnetic_order": "ferrimagnetic", "kind_of_order_is_decided_in_this_method": false, "net_moment_μB_per_formula_unit": 0.0, "formation_energy_with_spin_orbit_eV_per_atom": -1.422, "band_gap_with_spin_orbit_eV": 0.94, "dimensions_of_bonding": 3, "is_polar": false, "nearest_neighbours_Å": {"Mn–Br": 2.7, "Pu–Br": 2.87, "Tl–Br": 3.25}, "neighbours": {"Tl": "6 Br at 3.25 Å [TlBr₆ octahedron]", "Mn": "6 Br at 2.70 Å [MnBr₆ octahedron, angles 86 to 97°]", "Pu": "6 Br at 2.87 Å [PuBr₆ octahedron, angles 80 to 97°]", "Br": "1 Mn at 2.70 Å, 1 Pu at 2.87 Å and 1 Tl at 3.25 Å"}, "lowest_mixture_of_other_formulas": [{"formula": "Tl2PuBr5", "space_group": "Pnma", "share_of_atoms": 0.444, "formation_energy_eV_per_atom": -1.49, "structure_is_from": "Alexandria"}, {"formula": "MnBr2", "space_group": "P-3m1", "share_of_atoms": 0.333, "formation_energy_eV_per_atom": -1.259, "structure_is_from": "the Materials Project"}, {"formula": "PuBr3", "space_group": "C2/m", "share_of_atoms": 0.222, "formation_energy_eV_per_atom": -1.936, "structure_is_from": "the Materials Project"}], "energy_above_that_mixture_meV_per_atom": 57}, "structure": {"cell": {"a": 7.229, "c": 13.74}, "sites": [["Tl", "2b", 0, 0, 0], ["Mn", "2c", "1/3", "2/3", 0.25], ["Pu", "2d", "2/3", "1/3", 0.25], ["Br", "12i", 0.0186, 0.3795, 0.1342]], "relaxed_in": "r²SCAN+U+rVV10 (U = 1.7 eV on Mn)", "before_relaxation": {"source": "a calculated one from the Alexandria database", "space_group": "P-31c", "cell": {"a": 7.284, "c": 14.455}, "sites": [["Tl", "2b", 0, 0, 0], ["Mn", "2c", "1/3", "2/3", 0.25], ["Pu", "2d", "2/3", "1/3", 0.25], ["Br", "12i", 0.0196, 0.3777, 0.1413]]}}, "notes_on_the_results": {"notes": ["Through its 6 Br, Tl shares corners with 6 Mn and 6 Pu. Through its 6 Br, Mn shares edges with 3 Pu, and corners with 6 Tl. Through its 6 Br, Pu shares edges with 3 Mn, and corners with 6 Tl.", "The formation energy is relative to hcp Tl, Mn's fitted energy, distorted δ-Pu (not its usual form, antiferromagnetic in r²SCAN+rVV10, unlike the real metal) and solid Br₂.", "The magnetic order is undecided, since the lowest states are too close to rank with confidence.", "A distortion to a lower symmetry strains the crystal by up to 0.6% and shifts atoms by up to 0.03 Å, which is averaged out in the structure that is given.", "Occupations of the d shells' natural orbitals, out of 1 for each spin, with U = 1.7 eV on Mn: Mn, majority 1.00 × 5 and minority 0.10 × 2, 0.02 × 3.", "The band gap is direct, at M. Both edges of the gap belong to the spin of the negative moments. r²SCAN puts the filled 5f levels of plutonium too high and the empty ones too low, so the real gap may be much wider than r²SCAN's, as it was by 1.5 to 2 eV in our tests of three dioxides."]}, "run_times": {"relaxation_and_ground_state": ["The learned potential PET-OMat, first guess at the structure, which DFT may not use (18 atoms): 9 s on 4 vCPUs (Intel Xeon).", "r²SCAN+U+rVV10 single point, 21 runs (spin-polarised): from 27 s (18 atoms, 48 k-points, light settings) to 13 min (36 atoms, 24 k-points, light settings) on 16 vCPUs, summing to 52 min.", "r²SCAN+U+rVV10 relaxation, 11 runs (spin-polarised): from 70 s (18 atoms, 75 k-points, 2 steps) to 87 min (36 atoms, 45 k-points, 6 steps) on 16 vCPUs (Intel Xeon), summing to 3.6 h.", "r²SCAN+U+rVV10 single point with band energies, 3 runs (18 atoms, spin-polarised): from 57 s (12 k-points, bands at 14 k-points) to 2.4 min (75 k-points, bands at 14 k-points) on 16 vCPUs (Intel Xeon), summing to 5.6 min.", "r²SCAN+U+rVV10+SOC single point with band energies, 2 runs (18 atoms, 12 k-points): 5.4 min (bands at 14 k-points) and 15 min (with a search for the band edges over many further k-points) on 16 vCPUs.", "Together these used 79 vCPU-hours."]}}